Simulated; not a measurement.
{"formula": "Cs3KHg2H8", "space_group": "P-3m1", "property": "relaxed structure and formation energy", "method": {"name": "r²SCAN", "program": "our DFT code", "known_error": "On compounds other than oxides and halides in our tests, it missed measured formation enthalpies by 0.06 eV per atom and volumes by 1.6% on average. Its competing phases and elements may have used any of our builds. Put on one zero, their energies agreed within 0.13 meV per atom in nine of ten, but about one magnetic run in fifty ended in another state."}, "notes": ["A learned potential took the relaxation's first steps, and DFT finished it. No distortion of lower symmetry was looked for, except any that an order of spins or orbitals brings, so the crystal may be unstable against one.", "The values with spin–orbit coupling rest on a further run, with no atom moved. All the others leave it out. In our tests on six compounds, our DFT code and VASP differed by 0.01 eV per atom on average in the coupling's effect on the formation energy.", "The hull is built from a list of measured and predicted phases of these elements, in the same method. Most of those were relaxed by a learned potential and then loosely by DFT, which in a few left the potential's cell as it was.", "The formation energy leaves out zero-point energy, which matters with so much hydrogen.", "A label such as Cs1 counts that element's sites, in the structure's order.", "The formation energy is relative to bcc Cs, bcc K, solid Hg and H₂ molecules.", "Our list of phases has no other structure of this formula, so none was compared.", "The gap in r²SCAN is typically 20 to 30% too narrow, by our tests."], "structure": {"cell": {"a": 6.518, "c": 8.659}, "sites": [["Cs", "1a", 0, 0, 0], ["Cs", "2d", "1/3", "2/3", 0.3171], ["K", "1b", 0, 0, 0.5], ["Hg", "2d", "1/3", "2/3", 0.7693], ["H", "2d", "1/3", "2/3", 0.9703], ["H", "6i", 0.185, 0.815, 0.6859]], "relaxed_in": "r²SCAN", "before_relaxation": {"source": "a calculated one from the Alexandria database", "space_group": "P-3m1", "cell": {"a": 6.525, "c": 8.602}, "sites": [["Cs", "1a", 0, 0, 0], ["Cs", "2d", "1/3", "2/3", 0.3148], ["K", "1b", 0, 0, 0.5], ["Hg", "2d", "1/3", "2/3", 0.7693], ["H", "2d", "1/3", "2/3", 0.9749], ["H", "6i", 0.1821, 0.8179, 0.69]]}}, "values": {"formation_energy_eV_per_atom": -0.186, "energy_above_hull_meV_per_atom": 20, "cohesive_energy_eV_per_atom": 1.79, "band_gap_eV": 3.69, "gap_is_direct": true, "least_direct_gap_eV": 3.69, "density_g_per_cm3": 4.42, "volume_Å3_per_atom": 22.75, "magnetic_order": "none", "formation_energy_with_spin_orbit_eV_per_atom": -0.205, "band_gap_with_spin_orbit_eV": 3.66, "least_direct_gap_with_spin_orbit_eV": 3.66, "dimensions_of_bonding": 3, "is_polar": false, "nearest_neighbours_Å": {"Hg–H": 1.74, "K–H": 2.64, "Cs–H": 3.0}, "neighbours": {"Cs1": "12 H (6 at 3.43 and 6 at 3.77 Å)", "Cs2": "10 H (1 at 3.00, 6 at 3.27 and 3 at 3.61 Å)", "K": "6 H at 2.64 Å [KH₆ octahedron, angles 87 to 93°]", "Hg": "4 H (1 at 1.74 and 3 at 1.82 Å) [HgH₄ tetrahedron, angles 105 to 113°]", "H1": "1 Hg at 1.74 Å and 4 Cs (1 at 3.00 and 3 at 3.77 Å)", "H2": "1 Hg at 1.82 Å, 1 K at 2.64 Å and 4 Cs (2 at 3.27, 1 at 3.43 and 1 at 3.61 Å)"}, "shortest_distances_of_other_pairs_Å": {"Cs–Hg": 3.84}, "lowest_mixture_of_other_formulas": [{"formula": "Cs2HgH4", "space_group": "Pnma", "share_of_atoms": 0.75, "formation_energy_eV_per_atom": -0.211, "structure_is_by_analogy": true}, {"formula": "KH", "space_group": "Fm-3m", "share_of_atoms": 0.107, "formation_energy_eV_per_atom": -0.292, "structure_is_from": "the Materials Project"}, {"formula": "H2", "share_of_atoms": 0.089}, {"formula": "KHg2", "space_group": "Imma", "share_of_atoms": 0.054, "formation_energy_eV_per_atom": -0.297, "structure_is_from": "the Materials Project"}], "energy_above_that_mixture_meV_per_atom": 20}, "notes_on_the_results": {"notes": ["No moments survive from a start with parallel spins.", "The band gap is direct, at Γ."]}, "run_times": {"relaxation_and_ground_state": ["The learned potential PET-MAD, first guess at the structure, which DFT may not use (14 atoms): 18 s on 4 vCPUs (AMD EPYC).", "Our DFT code, r²SCAN single point, 3 runs (14 atoms): from 4 s (18 k-points) to 8 s (144 k-points) on 4 vCPUs (AMD EPYC), summing to 17 s.", "Our DFT code, r²SCAN relaxation (14 atoms, 36 k-points, 6 steps): 7 s on 4 vCPUs (AMD EPYC).", "Our DFT code, r²SCAN single point with band energies, 2 runs (14 atoms, 36 k-points): 4 s (bands at 3 k-points) and 14 s (bands at 46 k-points) on 4 vCPUs (AMD EPYC).", "Our DFT code, r²SCAN+SOC single point with band energies (14 atoms, 18 k-points, bands at 8 k-points): 6 s on 16 vCPUs (AMD EPYC).", "Together these used 5.6 vCPU-minutes."]}}